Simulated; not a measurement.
{"formula": "SiC", "crystal": "4H-SiC", "space_group": "P6_3mc", "property": "how much a point defect lowers the lattice thermal conductivity", "of": {"defect": "Al on Si's site", "site": "2b (0.3333, 0.6667, 0.25)", "charge": -1, "unpaired_electrons": 0, "guest's_distance_from_that_site_in_r²SCAN_Å": 0.0, "masses_amu": {"Al": 27.0, "Si": 28.1}, "1e20_per_cm3_as_percent_of_the_atoms": 0.1}, "series": ["Defects on Si's site in 4H-SiC, at a charge of −1, as scatterers of heat", "Al on Si's site in 4H-SiC, at each charge, as a scatterer of heat", "Al on Si's site in different crystals, at a charge of −1, as a scatterer of heat"], "method": {"programs": "VASP 6.6.1 for the forces, phono3py 4.13 for three-phonon scattering and the Boltzmann equation, FourPhonon 1.3 for four-phonon scattering, and our own scripts for the sum over the three lowest branches, isotope scattering (by Tamura's formula), relaxations, force constants and T-matrix", "steps": ["The defect's spin and starting structure were taken from a separate search of ours in VASP, among several structures. By that search's energies in r²SCAN, set against HSE06's band edges, this is its stable charge for Fermi levels from 0.24 to 3.14 eV above the valence-band top, in a gap of 3.14 eV.", "It was relaxed in r²SCAN in supercells of 72 and 256 sites, and from r²SCAN's structure in HSE06 and in PBEsol in 72, each at that method's own lattice constants, in a uniform background charge. Since one k-point can distort a defect in the small supercell, r²SCAN relaxed it there with 3 symmetric ones, and the force that one alone then leaves was taken out of the other two methods' relaxations. Its distances and stretching constants are given for the large supercell in r²SCAN, and for the small one in the other two.", "In each of those, force constants were calculated for the guest and its first neighbours, and for any far-moved or spin-bearing atoms and their neighbours, by moves of ±0.02 Å, with symmetry used for equivalent atoms. In r²SCAN's small supercell that was done for the nearest 17 atoms, out to about the second neighbours, and every method takes the outer ones' part from there. HSE06 and PBEsol take the change from the small supercell to the large one from r²SCAN. Further out, to about 8 Å, the change in the force constants comes from the defect's strain and the pure crystal's third-order constants.", "Each phonon's rate of scattering is the T-matrix's, which holds to all orders for one defect in an endless crystal (after Mingo and others, 2010). It's averaged over the defect's orientations, multiplied by the concentration, and added to the phonon's other rates. A rate that is given for a frequency is a weighted mean over the phonons within about 12% of it, each scaled to it as the fourth power (or within about 20% and as the square, for the pure crystal's). So near a sharp resonance it can be far from the rate at that very frequency. Mass and bonds interfere, so their separate parts don't add up to the whole. A resonance here is a frequency at which one scattering channel's phase shift rises through an odd multiple of π/2, where that channel scatters as strongly as it can. It may be sharp or very broad, and is counted only if the shift goes on by at least 0.1π before it falls back. The shifts are found with the crystal's spectrum smoothed over about 0.2% of its highest frequency, so a resonance that needs a sharper feature of that spectrum, such as a flat band's edge, isn't counted. In 200 tests on coarser grids of frequencies and wavevectors, 96% gave the same result within 3%. In the others the lowest resonance moved by up to 60%, or was found on only one grid.", "The pure crystal was relaxed in each method, at 0 K and with no thermal expansion. HSE06's was relaxed in r²SCAN with the hybrid's change in the forces and stress added, as found in a supercell of 72 atoms.", "Its harmonic force constants come from moving each atom by ±0.02 Å, in r²SCAN in a supercell of 256 atoms. HSE06's and PBEsol's are those, plus the method's own difference from r²SCAN in 72 atoms. Each supercell has one k-point, away from Γ, and a cutoff of 420 eV. The dipoles' long-range part has VASP's Born charges in PBEsol, and the electronic permittivity in r²SCAN from our DFT code. It's multiplied by 1.02 in HSE06 and 0.92 in PBEsol, as fitted to their distant force constants.", "Its third- and fourth-order constants were fitted to the forces in small, randomly shaken supercells, in r²SCAN and in PBEsol. HSE06 has no fit of its own. It takes r²SCAN's, with the third order multiplied by 1.03, the ratio of the two methods' cubic forces in one shaken supercell.", "The conductivity is the lattice's alone, with three-phonon, four-phonon and natural isotope scattering, and is a mean over directions unless one is named. Relaxation times were summed over a mesh of 3,703 wavevectors, except in the three lowest branches, which our own script summed over 6,000 distinct ones that crowd towards Γ. There the three- and four-phonon rates are interpolated, with the three-phonon ones near Γ calculated on meshes two and four times as fine. For longer waves than were calculated, both are taken to fall as the square of the frequency. What the full solution of the Boltzmann equation adds to the relaxation times' result was taken from a mesh of 1,125 wavevectors, and the tunnelling between branches was added."], "known_error": "This method missed our pass mark against measurements at 300 K. For 11 impurities that give few free carriers, r²SCAN's added thermal resistivity is typically off by a factor of 1.6, either way, where the mark was 1.5. The worst three are off by 2.5 to 3, and the conductivity itself typically by 22%. Of 21 pairs of their samples that differ clearly, 15 are in the right order. A twelfth impurity gave no result. It's much worse for dopants that give free carriers. For five in Si, 3C-SiC and GaN, the measured added resistivity is typically four times r²SCAN's, and can be far more, probably because the carriers' own scattering is left out. So these values aren't those of a crystal with that many free carriers. The change in the force constants is cut off beyond the nearest atoms, in every method alike. Against r²SCAN's own forces for a frozen sound wave, on ten dopants, that put the bonds' part of the scattering off by about 10% in the middle of the acoustic band, and by a typical factor of 1.5 (2.7 at worst) at the lowest frequencies tested, either way. Against published calculations of 12 defects, r²SCAN's added resistivity is within 40% for nine. For three shallow dopants it's about two to four times smaller than theirs, which we haven't explained."}, "results": {"r²SCAN": {"mean_conductivity_at_300_K_without_free_carriers_W_per_m_K": {"pure": 412, "1e17 per cm³": 412, "1e18 per cm³": 412, "1e19 per cm³": 407, "1e20 per cm³": 370, "1e21 per cm³": 257}, "defects_per_cm3_that_lower_it_by": {"a tenth": 9.8e+19, "half": "over 1e21"}, "with_1e20_defects_per_cm3": {"fall_at_300_K_percent": 10, "added_thermal_resistivity_at_300_K_m_K_per_kW": 0.27, "conductivity_at_300_K_with_part_of_the_scattering_W_per_m_K": {"the change of mass alone": 411, "the change of the bonds alone": 365}, "other_conductivities_W_per_m_K": {"across c, at 300 K": {"pure": 438, "with_defects": 390}, "along c, at 300 K": {"pure": 360, "with_defects": 331}, "at 200 K": {"pure": 898, "with_defects": 773}, "at 400 K": {"pure": 260, "with_defects": 239}, "at 600 K": {"pure": 150, "with_defects": 142}, "with boundaries that limit free paths to 20 nm, at 300 K": {"pure": 32.1, "with_defects": 30.7}, "with boundaries that limit free paths to 100 nm, at 300 K": {"pure": 93.8, "with_defects": 84.6}, "with boundaries that limit free paths to 1000 nm, at 300 K": {"pure": 233, "with_defects": 203}}, "below_which_half_of_the_heat_is_carried_by_relaxation_times_at_300_K": {"frequency_THz": {"pure": 5.1}, "free_path_nm": {"pure": 700}}, "mean_scattering_rates_of_phonons_at_300_K_per_ns": {"2 THz": {"by_the_defects": 0.011, "by_their_mass_alone": 0.00011, "by_their_bonds_alone": 0.011, "in_the_pure_crystal": 1.9}, "3 THz": {"by_the_defects": 0.053, "by_their_mass_alone": 0.00059, "by_their_bonds_alone": 0.054, "in_the_pure_crystal": 6.6}, "4 THz": {"by_the_defects": 0.17, "by_their_mass_alone": 0.002, "by_their_bonds_alone": 0.18, "in_the_pure_crystal": 6.6}, "6 THz": {"by_the_defects": 1.4, "by_their_mass_alone": 0.013, "by_their_bonds_alone": 1.6, "in_the_pure_crystal": 22}, "8 THz": {"by_the_defects": 11, "by_their_mass_alone": 0.074, "by_their_bonds_alone": 14, "in_the_pure_crystal": 30}, "12 THz": {"by_the_defects": 20, "by_their_mass_alone": 0.41, "by_their_bonds_alone": 23, "in_the_pure_crystal": 100}}}, "lowest_resonance": "none up to 13 THz, below which over 90% of the pure crystal's heat is carried", "the_guest's_neighbours": [{"to": "4 C", "distance_Å": 1.97, "stretching_constant_eV_per_Å2": 8.9}], "Si's_neighbours_in_the_pure_crystal": [{"to": "4 C", "distance_Å": 1.89, "stretching_constant_eV_per_Å2": 10.0}], "principal_stiffnesses_against_moving_that_atom_alone_eV_per_Å2": {"Al": [20.0, 20.7, 20.7], "Si in the pure crystal": [25.7, 26.5, 26.5]}}, "HSE06": {"mean_conductivity_at_300_K_without_free_carriers_W_per_m_K": {"pure": 454, "1e17 per cm³": 454, "1e18 per cm³": 453, "1e19 per cm³": 447, "1e20 per cm³": 402, "1e21 per cm³": 271}, "defects_per_cm3_that_lower_it_by": {"a tenth": 8.5e+19, "half": "over 1e21"}, "with_1e20_defects_per_cm3": {"fall_at_300_K_percent": 11, "added_thermal_resistivity_at_300_K_m_K_per_kW": 0.28, "conductivity_at_300_K_with_part_of_the_scattering_W_per_m_K": {"the change of mass alone": 453, "the change of the bonds alone": 396}, "other_conductivities_W_per_m_K": {"across c, at 300 K": {"pure": 482, "with_defects": 424}, "along c, at 300 K": {"pure": 396, "with_defects": 360}, "at 200 K": {"pure": 973, "with_defects": 823}, "at 400 K": {"pure": 287, "with_defects": 262}, "at 600 K": {"pure": 165, "with_defects": 156}, "with boundaries that limit free paths to 20 nm, at 300 K": {"pure": 33.0, "with_defects": 31.4}, "with boundaries that limit free paths to 100 nm, at 300 K": {"pure": 98.2, "with_defects": 87.6}, "with boundaries that limit free paths to 1000 nm, at 300 K": {"pure": 251, "with_defects": 214}}, "below_which_half_of_the_heat_is_carried_by_relaxation_times_at_300_K": {"frequency_THz": {"pure": 5.1}, "free_path_nm": {"pure": 820}}, "mean_scattering_rates_of_phonons_at_300_K_per_ns": {"2 THz": {"by_the_defects": 0.012, "by_their_mass_alone": 0.00011, "by_their_bonds_alone": 0.012, "in_the_pure_crystal": 1.8}, "3 THz": {"by_the_defects": 0.059, "by_their_mass_alone": 0.00059, "by_their_bonds_alone": 0.06, "in_the_pure_crystal": 6.0}, "4 THz": {"by_the_defects": 0.19, "by_their_mass_alone": 0.002, "by_their_bonds_alone": 0.2, "in_the_pure_crystal": 5.9}, "6 THz": {"by_the_defects": 1.5, "by_their_mass_alone": 0.013, "by_their_bonds_alone": 1.7, "in_the_pure_crystal": 20}, "8 THz": {"by_the_defects": 13, "by_their_mass_alone": 0.075, "by_their_bonds_alone": 16, "in_the_pure_crystal": 30}, "12 THz": {"by_the_defects": 20, "by_their_mass_alone": 0.39, "by_their_bonds_alone": 24, "in_the_pure_crystal": 91}}}, "lowest_resonance": "none up to 13 THz, below which over 90% of the pure crystal's heat is carried", "the_guest's_neighbours": [{"to": "3 C", "distance_Å": 1.96, "stretching_constant_eV_per_Å2": 9.4}, {"to": "1 C", "distance_Å": 1.98, "stretching_constant_eV_per_Å2": 8.7}], "Si's_neighbours_in_the_pure_crystal": [{"to": "4 C", "distance_Å": 1.88, "stretching_constant_eV_per_Å2": 10.5}], "principal_stiffnesses_against_moving_that_atom_alone_eV_per_Å2": {"Al": [20.1, 20.7, 20.7], "Si in the pure crystal": [26.4, 27.1, 27.1]}}, "PBEsol": {"mean_conductivity_at_300_K_without_free_carriers_W_per_m_K": {"pure": 415, "1e17 per cm³": 415, "1e18 per cm³": 414, "1e19 per cm³": 409, "1e20 per cm³": 370, "1e21 per cm³": 249}, "defects_per_cm3_that_lower_it_by": {"a tenth": 9.1e+19, "half": "over 1e21"}, "with_1e20_defects_per_cm3": {"fall_at_300_K_percent": 11, "added_thermal_resistivity_at_300_K_m_K_per_kW": 0.29, "conductivity_at_300_K_with_part_of_the_scattering_W_per_m_K": {"the change of mass alone": 414, "the change of the bonds alone": 365}, "other_conductivities_W_per_m_K": {"across c, at 300 K": {"pure": 440, "with_defects": 389}, "along c, at 300 K": {"pure": 363, "with_defects": 331}, "at 200 K": {"pure": 888, "with_defects": 754}, "at 400 K": {"pure": 262, "with_defects": 241}, "at 600 K": {"pure": 151, "with_defects": 143}, "with boundaries that limit free paths to 20 nm, at 300 K": {"pure": 31.6, "with_defects": 30.1}, "with boundaries that limit free paths to 100 nm, at 300 K": {"pure": 92.0, "with_defects": 82.2}, "with boundaries that limit free paths to 1000 nm, at 300 K": {"pure": 230, "with_defects": 199}}, "below_which_half_of_the_heat_is_carried_by_relaxation_times_at_300_K": {"frequency_THz": {"pure": 4.9}, "free_path_nm": {"pure": 850}}, "mean_scattering_rates_of_phonons_at_300_K_per_ns": {"2 THz": {"by_the_defects": 0.014, "by_their_mass_alone": 0.00013, "by_their_bonds_alone": 0.014, "in_the_pure_crystal": 2.2}, "3 THz": {"by_the_defects": 0.068, "by_their_mass_alone": 0.00068, "by_their_bonds_alone": 0.07, "in_the_pure_crystal": 6.0}, "4 THz": {"by_the_defects": 0.23, "by_their_mass_alone": 0.0023, "by_their_bonds_alone": 0.24, "in_the_pure_crystal": 5.8}, "6 THz": {"by_the_defects": 2.1, "by_their_mass_alone": 0.016, "by_their_bonds_alone": 2.4, "in_the_pure_crystal": 23}, "8 THz": {"by_the_defects": 17, "by_their_mass_alone": 0.1, "by_their_bonds_alone": 21, "in_the_pure_crystal": 35}, "12 THz": {"by_the_defects": 18, "by_their_mass_alone": 0.36, "by_their_bonds_alone": 21, "in_the_pure_crystal": 100}}}, "lowest_resonance": "none up to 12 THz, below which over 90% of the pure crystal's heat is carried", "the_guest's_neighbours": [{"to": "3 C", "distance_Å": 1.97, "stretching_constant_eV_per_Å2": 9.1}, {"to": "1 C", "distance_Å": 1.98, "stretching_constant_eV_per_Å2": 8.4}], "Si's_neighbours_in_the_pure_crystal": [{"to": "4 C", "distance_Å": 1.89, "stretching_constant_eV_per_Å2": 10.1}], "principal_stiffnesses_against_moving_that_atom_alone_eV_per_Å2": {"Al": [18.9, 19.6, 19.6], "Si in the pure crystal": [24.6, 25.3, 25.3]}}}, "agreement": "At 300 K, 1e20 of these defects per cm³ lower the mean conductivity by 10% in r²SCAN, 11% in HSE06 and 11% in PBEsol. So the methods agree closely on the added resistivity, whose largest value is 1.06 times the smallest. Beside that of the Si that it replaces, the guest's mean stiffness is 22% lower in r²SCAN, 24% lower in HSE06 and 23% lower in PBEsol. In every method the change of the bonds alone scatters more than that of mass. None of them has a resonance in the range that was searched.", "structure": {"host": {"cell_in_Å": {"r²SCAN": {"a": 3.076, "c": 10.071}, "HSE06": {"a": 3.069, "c": 10.048}, "PBEsol": {"a": 3.079, "c": 10.08}}, "sites_in_r²SCAN": [["Si", "2a", 0.0, 0.0, 0.0], ["Si", "2b", 0.3333, 0.6667, 0.25], ["C", "2a", 0.0, 0.0, 0.1874], ["C", "2b", 0.3333, 0.6667, 0.4381]], "starting_structure": "a calculated one from the Alexandria database"}, "the_guest's_place_in_r²SCAN_as_fractions_of_the_cell": [0.334, 0.667, 0.25], "nearby_atoms_in_r²SCAN_in_Å_from_the_guest_with_x_along_a_and_y_in_the_plane_of_a_and_b": [["Al", 0.0, 0.0, 0.0], ["C", 0.0, -1.86, -0.66], ["C", -1.61, 0.93, -0.66], ["C", 1.61, 0.93, -0.66], ["C", 0.0, 0.0, 1.98], ["Si", -1.55, 2.65, -0.01], ["Si", 1.52, -2.67, -0.01], ["Si", 3.07, 0.01, -0.01], ["Si", 1.55, 2.65, -0.01], ["Si", -3.07, 0.01, -0.01], ["Si", -1.52, -2.67, -0.01], ["Si", 0.0, -1.79, -2.51], ["Si", 0.0, -1.76, 2.52], ["Si", -1.55, 0.89, -2.51], ["Si", -1.53, 0.88, 2.52], ["Si", 1.55, 0.89, -2.51], ["Si", 1.53, 0.88, 2.52]]}, "notes": {"on all the methods": ["These values are for this defect alone, spread at random, with no clusters or precipitates. The higher concentrations may be far more than the crystal can dissolve.", "A charged defect comes with free carriers or with other defects that balance its charge, and their own scattering is left out, as is any heat that carriers conduct. For a shallow dopant, the free carriers can scatter more than the dopant does.", "The charge's pull on the ions is included only within the supercell. In 16 tests in r²SCAN, carrying it on to 11 Å by Coulomb's law typically raised the added resistivity by about 10% (from −4 to +21%), so it's probably a little low here, unless other charges screen that pull. The rates at the lowest frequencies typically rose by half, and at most nearly threefold, while some others fell. In 56 more tests it moved the lowest resonance by over 10% in about a tenth, and at most by a factor of two.", "Spin–orbit coupling is left out.", "In r²SCAN, the added resistivity at 1e20 per cm³ changes by 1.5% without the finest mesh of wavevectors, by relaxation times, and by 0.29% if the second neighbours' own force constants come from the strain alone.", "The pure crystal's own force constants and scattering rates were calculated once beforehand, in 392 core-hours, which the runs below leave out.", "VASP prints its BRMIX warning once in a charged cell's first, rough run, since that starts from neutral atoms' density. That one is harmless."]}, "run_times": ["r²SCAN relaxation in VASP, 2 runs (72 to 256 atoms): 223 to 1,324 s each on 32 vCPUs (AMD EPYC).", "r²SCAN relaxation in VASP (72 atoms): 159 s on 16 vCPUs (AMD EPYC).", "r²SCAN force constants in VASP (72 atoms): 1,861 s on 16 vCPUs (AMD EPYC).", "the change in the force constants, and the supercell's stability, 4 runs: 2 to 3 s each on 4 vCPUs (AMD EPYC).", "r²SCAN force constants in VASP, 3 runs (256 atoms): 2,117 to 3,106 s each on 32 vCPUs (AMD EPYC, Intel Xeon).", "the T-matrix, and the Boltzmann equation in phono3py, 3 runs: 238 to 387 s each on 16 vCPUs (AMD EPYC, Intel Xeon).", "the scattering's phase shifts, for any resonances, 3 runs: 77 to 80 s each on 16 vCPUs (AMD EPYC).", "HSE06 relaxation in VASP (72 atoms): 298 s on 16 vCPUs (AMD EPYC).", "HSE06 force constants in VASP (72 atoms): 1,483 s on 16 vCPUs (Intel Xeon).", "PBEsol relaxation in VASP (72 atoms): 63 s on 16 vCPUs (AMD EPYC).", "PBEsol force constants in VASP (72 atoms): 389 s on 16 vCPUs (AMD EPYC)."]}